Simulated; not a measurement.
{"series": "S on the dangling bonds in a stack of SiO₂ on the polar faces of 4H-SiC", "what_changes": "the site", "about": "These values are gathered from the members' own records, and the series may have further members that aren't given here. A pair of members is compared in the methods that have both. The methods disagree on it if two put it in opposite orders, each by more than any stated margin, and it's otherwise too close to tell if one is within that margin. Signs are counted likewise. A percentage is null where the mean size is within the margin. Agreement between methods doesn't show that they're right.", "quantities": [{"quantity": "the binding energy against the free atoms or radicals, in eV, with the Fermi level at mid-gap in 4H-SiC", "methods_and_checks": ["Plane-wave PAW DFT, with waves that fade out about a cutoff of 510 eV and end at 561, the one k-point (¼, ¼, ¼) and 0.01 eV of Gaussian smearing. The meta-GGA r²SCAN and the screened hybrid HSE06 each relaxed all the atoms, at a fixed lattice. The learned potential PET-MAD proposed the forms. Each defect is in its lowest held charge, and a group such as OH is whole unless a note says otherwise. A layer's band edges are calculated apart, in the same functional on a k-mesh, and lined up by the potential at its inner atoms. They are the bulk material's, and lack a thin layer's confinement, though a monolayer's are those of the lone sheet. A crystal's have r²SCAN's shift from spin–orbit coupling, which nothing else has, and a glass's lie in the tails of its bands. Against 10 measured activation energies of H₂'s reaction with dangling bonds and of the H's loss, with zero-point terms, HSE06 was 0.35 eV off on average (16% of their size). That missed our marks, but beat predicting no change between like cases. The others' mean misses were: HISS 0.36 eV (17%), r²SCAN 0.39 eV (18%). At the Si and Ge of a channel, its barriers counted from H₂ in the gas were on average 0.33 eV too low (21%), and its energies to free an H atom 0.48 eV too high (18%). Some of the measured barriers count from H₂ dissolved in the oxide, which could move that first error by 0.1 eV (6%) either way. Those are all in Si, SiGe, SiC or SiO₂, and no other material's, passivant's or step's energy was checked. r²SCAN's anharmonic X–H stretches were on average 2.6% from 12 measured ones, some of them on free surfaces. That failed our check, as it did no better between like cases than predicting no change. Against 10 measured levels of dangling bonds at Si and SiC under SiO₂, HSE06 was 0.58 eV off on average (28% of the gap). That failed our check, as it did no better between like cases than predicting no change. On Si its +1/0 levels were on average 0.31 eV too low (28%), and its 0/−1 levels 0.13 eV too high (12%). On SiC those of a C adatom over a second-layer C, which may not be the measured centre, were 2.01 eV too high (62%). On the hollow site, which was tried afterwards, its +1/0 level was 0.43 eV too low (13%), and its 0/−1 level 0.92 eV too high (28%). Against 46 measured levels of main-group defects in bulk crystals, placed in the middle of such stacks' channels, HSE06 gave a value for 43, and was 0.13 eV off on average (7% of the gap). That missed our marks, but beat predicting no change between like cases. Against 24 measured levels of transition metals placed likewise, HSE06 was 0.18 eV off on average (13% of the gap). That passed our check. Against 9 measured levels in insulators, which are less surely assigned, HSE06 gave a value for 7, and was 0.54 eV off on average (8% of the insulator's calculated gap), mostly too low. That missed our marks, but beat predicting no change between like cases. Against 36 measured valence offsets at insulators, HSE06 was 0.73 eV off on average (36% of their size), mostly too low. That missed our marks, but beat predicting no change between like cases. HSE06's isotropic hyperfine couplings were a median of 22% from 9 measured ones. That missed our marks, but beat predicting no change between like cases. For SiO₂ on the polar faces of 4H-SiC, the HSE06 barrier for holes from 4H-SiC into amorphous SiO₂, at its (0001) face, is 0.64 eV (23%) under the median of 4 laboratories' measurements, which span 1.1 eV. For SiO₂ on the polar faces of 4H-SiC, the HSE06 barrier for electrons from the valence edge of 4H-SiC into amorphous SiO₂, at its (0001) face, is 0.72 eV (12%) under one laboratory's measurement."], "members": [{"member": "a dangling bond on C, backed by three Si, at H185, 1.0 Å into the 4H-SiC from interface 2, the C face, (000-1), of 4H-SiC under SiO₂", "note": "The stack was built round an H atom at this site, so a larger passivant may have less room than one that was there as the insulator grew.", "HSE06": 1.74, "HISS": 1.59, "r²SCAN": 1.94}, {"member": "a dangling bond on C, backed by three Si, at H187, 0.9 Å into the 4H-SiC from interface 2, the C face, (000-1), of 4H-SiC under SiO₂", "note": "The stack was built round an H atom at this site, so a larger passivant may have less room than one that was there as the insulator grew.", "HSE06": 2.41, "HISS": 2.31, "r²SCAN": 2.54}, {"member": "a dangling bond on Si, backed by three C, at H183, 0.8 Å into the 4H-SiC from interface 1, the Si face, (0001), of 4H-SiC under SiO₂", "note": "At mid-gap HSE06 has the charge +1 when bare, and −1 with the passivant. The stack was built round an H atom at this site, so a larger passivant may have less room than one that was there as the insulator grew. In HSE06 the passivant isn't only a cap, as it also bonds to other atoms: in charge +1, O264; in charge 0, Si178 and Si211; in charge −1, Si211. Such a charge's energies aren't those of one bond. With the passivant: In HSE06's charge 0 the defect's rebonding has left C181 short of a bond, about 4 Å away and 0.6 Å into the amorphous SiO₂ from interface 1, the Si face, (0001), of 4H-SiC under SiO₂. In charge 0 an unpaired electron is centred there. A carrier on such an atom counts as staying at the defect, but the place given and the model of the images don't follow it there. ", "HSE06": 2.61, "HISS": 2.36, "r²SCAN": 3.07}, {"member": "a dangling bond on Si, backed by three O, at H189, 4.6 Å into the amorphous SiO₂ from interface 1, the Si face, (0001), of 4H-SiC under SiO₂", "note": "At mid-gap HSE06 has the charge +1 when bare, and 0 with the passivant. The stack was built round an H atom at this site, so a larger passivant may have less room than one that was there as the insulator grew.", "HSE06": 3.12, "HISS": 3.07, "r²SCAN": 3.63}], "agreement": {"margin": 0.05, "all methods": {"on_each_member's_sign": {"agree": 4, "disagree": 0}, "on_each_pair's_order": {"agree": 5, "disagree": 0, "too_close_to_tell": 1}}, "HISS against HSE06": {"on_each_member's_sign": {"agree": 4, "disagree": 0}, "on_each_pair's_order": {"agree": 5, "disagree": 0, "too_close_to_tell": 1}, "mean_difference": -0.138, "mean_absolute_difference_as_percent_of_the_mean_size": 5.6, "mean_absolute_difference_in_changes_between_members_as_percent_of_their_mean_size": 15.0}, "r²SCAN against HSE06": {"on_each_member's_sign": {"agree": 4, "disagree": 0}, "on_each_pair's_order": {"agree": 6, "disagree": 0}, "mean_difference": 0.325, "mean_absolute_difference_as_percent_of_the_mean_size": 13.2, "mean_absolute_difference_in_changes_between_members_as_percent_of_their_mean_size": 32.3}}}, {"quantity": "the energy that passivation takes up, in eV, with atoms exchanged with their elements and the Fermi level at mid-gap in 4H-SiC", "methods_and_checks": ["Plane-wave PAW DFT, with waves that fade out about a cutoff of 510 eV and end at 561, the one k-point (¼, ¼, ¼) and 0.01 eV of Gaussian smearing. The meta-GGA r²SCAN and the screened hybrid HSE06 each relaxed all the atoms, at a fixed lattice. The learned potential PET-MAD proposed the forms. Each defect is in its lowest held charge, and a group such as OH is whole unless a note says otherwise. A layer's band edges are calculated apart, in the same functional on a k-mesh, and lined up by the potential at its inner atoms. They are the bulk material's, and lack a thin layer's confinement, though a monolayer's are those of the lone sheet. A crystal's have r²SCAN's shift from spin–orbit coupling, which nothing else has, and a glass's lie in the tails of its bands. Against 10 measured activation energies of H₂'s reaction with dangling bonds and of the H's loss, with zero-point terms, HSE06 was 0.35 eV off on average (16% of their size). That missed our marks, but beat predicting no change between like cases. The others' mean misses were: HISS 0.36 eV (17%), r²SCAN 0.39 eV (18%). At the Si and Ge of a channel, its barriers counted from H₂ in the gas were on average 0.33 eV too low (21%), and its energies to free an H atom 0.48 eV too high (18%). Some of the measured barriers count from H₂ dissolved in the oxide, which could move that first error by 0.1 eV (6%) either way. Those are all in Si, SiGe, SiC or SiO₂, and no other material's, passivant's or step's energy was checked. r²SCAN's anharmonic X–H stretches were on average 2.6% from 12 measured ones, some of them on free surfaces. That failed our check, as it did no better between like cases than predicting no change. Against 10 measured levels of dangling bonds at Si and SiC under SiO₂, HSE06 was 0.58 eV off on average (28% of the gap). That failed our check, as it did no better between like cases than predicting no change. On Si its +1/0 levels were on average 0.31 eV too low (28%), and its 0/−1 levels 0.13 eV too high (12%). On SiC those of a C adatom over a second-layer C, which may not be the measured centre, were 2.01 eV too high (62%). On the hollow site, which was tried afterwards, its +1/0 level was 0.43 eV too low (13%), and its 0/−1 level 0.92 eV too high (28%). Against 46 measured levels of main-group defects in bulk crystals, placed in the middle of such stacks' channels, HSE06 gave a value for 43, and was 0.13 eV off on average (7% of the gap). That missed our marks, but beat predicting no change between like cases. Against 24 measured levels of transition metals placed likewise, HSE06 was 0.18 eV off on average (13% of the gap). That passed our check. Against 9 measured levels in insulators, which are less surely assigned, HSE06 gave a value for 7, and was 0.54 eV off on average (8% of the insulator's calculated gap), mostly too low. That missed our marks, but beat predicting no change between like cases. Against 36 measured valence offsets at insulators, HSE06 was 0.73 eV off on average (36% of their size), mostly too low. That missed our marks, but beat predicting no change between like cases. HSE06's isotropic hyperfine couplings were a median of 22% from 9 measured ones. That missed our marks, but beat predicting no change between like cases. For SiO₂ on the polar faces of 4H-SiC, the HSE06 barrier for holes from 4H-SiC into amorphous SiO₂, at its (0001) face, is 0.64 eV (23%) under the median of 4 laboratories' measurements, which span 1.1 eV. For SiO₂ on the polar faces of 4H-SiC, the HSE06 barrier for electrons from the valence edge of 4H-SiC into amorphous SiO₂, at its (0001) face, is 0.72 eV (12%) under one laboratory's measurement."], "members": [{"member": "a dangling bond on C, backed by three Si, at H185, 1.0 Å into the 4H-SiC from interface 2, the C face, (000-1), of 4H-SiC under SiO₂", "note": "The stack was built round an H atom at this site, so a larger passivant may have less room than one that was there as the insulator grew.", "HSE06": 1.11, "HISS": 1.11, "r²SCAN": 1.01}, {"member": "a dangling bond on C, backed by three Si, at H187, 0.9 Å into the 4H-SiC from interface 2, the C face, (000-1), of 4H-SiC under SiO₂", "note": "The stack was built round an H atom at this site, so a larger passivant may have less room than one that was there as the insulator grew.", "HSE06": 0.43, "HISS": 0.38, "r²SCAN": 0.41}, {"member": "a dangling bond on Si, backed by three C, at H183, 0.8 Å into the 4H-SiC from interface 1, the Si face, (0001), of 4H-SiC under SiO₂", "note": "At mid-gap HSE06 has the charge +1 when bare, and −1 with the passivant. The stack was built round an H atom at this site, so a larger passivant may have less room than one that was there as the insulator grew. In HSE06 the passivant isn't only a cap, as it also bonds to other atoms: in charge +1, O264; in charge 0, Si178 and Si211; in charge −1, Si211. Such a charge's energies aren't those of one bond. With the passivant: In HSE06's charge 0 the defect's rebonding has left C181 short of a bond, about 4 Å away and 0.6 Å into the amorphous SiO₂ from interface 1, the Si face, (0001), of 4H-SiC under SiO₂. In charge 0 an unpaired electron is centred there. A carrier on such an atom counts as staying at the defect, but the place given and the model of the images don't follow it there. ", "HSE06": 0.24, "HISS": 0.33, "r²SCAN": -0.12}, {"member": "a dangling bond on Si, backed by three O, at H189, 4.6 Å into the amorphous SiO₂ from interface 1, the Si face, (0001), of 4H-SiC under SiO₂", "note": "At mid-gap HSE06 has the charge +1 when bare, and 0 with the passivant. The stack was built round an H atom at this site, so a larger passivant may have less room than one that was there as the insulator grew.", "HSE06": -0.28, "HISS": -0.37, "r²SCAN": -0.68}], "agreement": {"margin": 0.05, "all methods": {"on_each_member's_sign": {"agree": 3, "disagree": 1}, "on_each_pair's_order": {"agree": 5, "disagree": 0, "too_close_to_tell": 1}}, "HISS against HSE06": {"on_each_member's_sign": {"agree": 4, "disagree": 0}, "on_each_pair's_order": {"agree": 5, "disagree": 0, "too_close_to_tell": 1}, "mean_difference": -0.0125, "mean_absolute_difference_as_percent_of_the_mean_size": 11.2, "mean_absolute_difference_in_changes_between_members_as_percent_of_their_mean_size": 13.5}, "r²SCAN against HSE06": {"on_each_member's_sign": {"agree": 3, "disagree": 1}, "on_each_pair's_order": {"agree": 6, "disagree": 0}, "mean_difference": -0.22, "mean_absolute_difference_as_percent_of_the_mean_size": 42.7, "mean_absolute_difference_in_changes_between_members_as_percent_of_their_mean_size": 32.1}}}, {"quantity": "the level +1/0 with the passivant, in eV over the valence edge of 4H-SiC", "methods_and_checks": ["Plane-wave PAW DFT, with waves that fade out about a cutoff of 510 eV and end at 561, the one k-point (¼, ¼, ¼) and 0.01 eV of Gaussian smearing. The meta-GGA r²SCAN and the screened hybrid HSE06 each relaxed all the atoms, at a fixed lattice. The learned potential PET-MAD proposed the forms. Each defect is in its lowest held charge, and a group such as OH is whole unless a note says otherwise. A layer's band edges are calculated apart, in the same functional on a k-mesh, and lined up by the potential at its inner atoms. They are the bulk material's, and lack a thin layer's confinement, though a monolayer's are those of the lone sheet. A crystal's have r²SCAN's shift from spin–orbit coupling, which nothing else has, and a glass's lie in the tails of its bands. Against 10 measured activation energies of H₂'s reaction with dangling bonds and of the H's loss, with zero-point terms, HSE06 was 0.35 eV off on average (16% of their size). That missed our marks, but beat predicting no change between like cases. The others' mean misses were: HISS 0.36 eV (17%), r²SCAN 0.39 eV (18%). At the Si and Ge of a channel, its barriers counted from H₂ in the gas were on average 0.33 eV too low (21%), and its energies to free an H atom 0.48 eV too high (18%). Some of the measured barriers count from H₂ dissolved in the oxide, which could move that first error by 0.1 eV (6%) either way. Those are all in Si, SiGe, SiC or SiO₂, and no other material's, passivant's or step's energy was checked. r²SCAN's anharmonic X–H stretches were on average 2.6% from 12 measured ones, some of them on free surfaces. That failed our check, as it did no better between like cases than predicting no change. Against 10 measured levels of dangling bonds at Si and SiC under SiO₂, HSE06 was 0.58 eV off on average (28% of the gap). That failed our check, as it did no better between like cases than predicting no change. On Si its +1/0 levels were on average 0.31 eV too low (28%), and its 0/−1 levels 0.13 eV too high (12%). On SiC those of a C adatom over a second-layer C, which may not be the measured centre, were 2.01 eV too high (62%). On the hollow site, which was tried afterwards, its +1/0 level was 0.43 eV too low (13%), and its 0/−1 level 0.92 eV too high (28%). Against 46 measured levels of main-group defects in bulk crystals, placed in the middle of such stacks' channels, HSE06 gave a value for 43, and was 0.13 eV off on average (7% of the gap). That missed our marks, but beat predicting no change between like cases. Against 24 measured levels of transition metals placed likewise, HSE06 was 0.18 eV off on average (13% of the gap). That passed our check. Against 9 measured levels in insulators, which are less surely assigned, HSE06 gave a value for 7, and was 0.54 eV off on average (8% of the insulator's calculated gap), mostly too low. That missed our marks, but beat predicting no change between like cases. Against 36 measured valence offsets at insulators, HSE06 was 0.73 eV off on average (36% of their size), mostly too low. That missed our marks, but beat predicting no change between like cases. HSE06's isotropic hyperfine couplings were a median of 22% from 9 measured ones. That missed our marks, but beat predicting no change between like cases. For SiO₂ on the polar faces of 4H-SiC, the HSE06 barrier for holes from 4H-SiC into amorphous SiO₂, at its (0001) face, is 0.64 eV (23%) under the median of 4 laboratories' measurements, which span 1.1 eV. For SiO₂ on the polar faces of 4H-SiC, the HSE06 barrier for electrons from the valence edge of 4H-SiC into amorphous SiO₂, at its (0001) face, is 0.72 eV (12%) under one laboratory's measurement."], "members": [{"member": "a dangling bond on C, backed by three Si, at H185, 1.0 Å into the 4H-SiC from interface 2, the C face, (000-1), of 4H-SiC under SiO₂", "note": "The stack was built round an H atom at this site, so a larger passivant may have less room than one that was there as the insulator grew.", "HSE06": 0.57, "HISS": 0.75, "TASK": 0.31, "r²SCAN": 0.27}, {"member": "a dangling bond on C, backed by three Si, at H187, 0.9 Å into the 4H-SiC from interface 2, the C face, (000-1), of 4H-SiC under SiO₂", "note": "The stack was built round an H atom at this site, so a larger passivant may have less room than one that was there as the insulator grew.", "HSE06": 0.59, "HISS": 0.63, "TASK": 0.34, "r²SCAN": 0.29}, {"member": "a dangling bond on Si, backed by three C, at H183, 0.8 Å into the 4H-SiC from interface 1, the Si face, (0001), of 4H-SiC under SiO₂", "note": "The stack was built round an H atom at this site, so a larger passivant may have less room than one that was there as the insulator grew. In HSE06 the passivant isn't only a cap, as it also bonds to other atoms: in charge +1, O264; in charge 0, Si178 and Si211; in charge −1, Si211. Such a charge's energies aren't those of one bond. With the passivant: In HSE06's charge 0 the defect's rebonding has left C181 short of a bond, about 4 Å away and 0.6 Å into the amorphous SiO₂ from interface 1, the Si face, (0001), of 4H-SiC under SiO₂. In charge 0 an unpaired electron is centred there. A carrier on such an atom counts as staying at the defect, but the place given and the model of the images don't follow it there. ", "HSE06": 0.87, "HISS": 1.09, "TASK": 0.3, "r²SCAN": 0.29}], "agreement": {"margin": 0.05, "HISS against HSE06": {"on_each_member's_sign": {"agree": 3, "disagree": 0}, "on_each_pair's_order": {"agree": 2, "disagree": 0, "too_close_to_tell": 1}, "mean_difference": 0.147, "mean_absolute_difference_as_percent_of_the_mean_size": 21.7, "mean_absolute_difference_in_changes_between_members_as_percent_of_their_mean_size": 60.0}, "TASK against HSE06": {"on_each_member's_sign": {"agree": 3, "disagree": 0}, "on_each_pair's_order": {"agree": 0, "disagree": 0, "too_close_to_tell": 3}, "mean_difference": -0.36, "mean_absolute_difference_as_percent_of_the_mean_size": 53.2, "mean_absolute_difference_in_changes_between_members_as_percent_of_their_mean_size": 106.7}, "r²SCAN against HSE06": {"on_each_member's_sign": {"agree": 3, "disagree": 0}, "on_each_pair's_order": {"agree": 0, "disagree": 0, "too_close_to_tell": 3}, "mean_difference": -0.393, "mean_absolute_difference_as_percent_of_the_mean_size": 58.1, "mean_absolute_difference_in_changes_between_members_as_percent_of_their_mean_size": 93.3}}}, {"quantity": "the level 0/−1 with the passivant, in eV over the valence edge of 4H-SiC", "methods_and_checks": ["Plane-wave PAW DFT, with waves that fade out about a cutoff of 510 eV and end at 561, the one k-point (¼, ¼, ¼) and 0.01 eV of Gaussian smearing. The meta-GGA r²SCAN and the screened hybrid HSE06 each relaxed all the atoms, at a fixed lattice. The learned potential PET-MAD proposed the forms. Each defect is in its lowest held charge, and a group such as OH is whole unless a note says otherwise. A layer's band edges are calculated apart, in the same functional on a k-mesh, and lined up by the potential at its inner atoms. They are the bulk material's, and lack a thin layer's confinement, though a monolayer's are those of the lone sheet. A crystal's have r²SCAN's shift from spin–orbit coupling, which nothing else has, and a glass's lie in the tails of its bands. Against 10 measured activation energies of H₂'s reaction with dangling bonds and of the H's loss, with zero-point terms, HSE06 was 0.35 eV off on average (16% of their size). That missed our marks, but beat predicting no change between like cases. The others' mean misses were: HISS 0.36 eV (17%), r²SCAN 0.39 eV (18%). At the Si and Ge of a channel, its barriers counted from H₂ in the gas were on average 0.33 eV too low (21%), and its energies to free an H atom 0.48 eV too high (18%). Some of the measured barriers count from H₂ dissolved in the oxide, which could move that first error by 0.1 eV (6%) either way. Those are all in Si, SiGe, SiC or SiO₂, and no other material's, passivant's or step's energy was checked. r²SCAN's anharmonic X–H stretches were on average 2.6% from 12 measured ones, some of them on free surfaces. That failed our check, as it did no better between like cases than predicting no change. Against 10 measured levels of dangling bonds at Si and SiC under SiO₂, HSE06 was 0.58 eV off on average (28% of the gap). That failed our check, as it did no better between like cases than predicting no change. On Si its +1/0 levels were on average 0.31 eV too low (28%), and its 0/−1 levels 0.13 eV too high (12%). On SiC those of a C adatom over a second-layer C, which may not be the measured centre, were 2.01 eV too high (62%). On the hollow site, which was tried afterwards, its +1/0 level was 0.43 eV too low (13%), and its 0/−1 level 0.92 eV too high (28%). Against 46 measured levels of main-group defects in bulk crystals, placed in the middle of such stacks' channels, HSE06 gave a value for 43, and was 0.13 eV off on average (7% of the gap). That missed our marks, but beat predicting no change between like cases. Against 24 measured levels of transition metals placed likewise, HSE06 was 0.18 eV off on average (13% of the gap). That passed our check. Against 9 measured levels in insulators, which are less surely assigned, HSE06 gave a value for 7, and was 0.54 eV off on average (8% of the insulator's calculated gap), mostly too low. That missed our marks, but beat predicting no change between like cases. Against 36 measured valence offsets at insulators, HSE06 was 0.73 eV off on average (36% of their size), mostly too low. That missed our marks, but beat predicting no change between like cases. HSE06's isotropic hyperfine couplings were a median of 22% from 9 measured ones. That missed our marks, but beat predicting no change between like cases. For SiO₂ on the polar faces of 4H-SiC, the HSE06 barrier for holes from 4H-SiC into amorphous SiO₂, at its (0001) face, is 0.64 eV (23%) under the median of 4 laboratories' measurements, which span 1.1 eV. For SiO₂ on the polar faces of 4H-SiC, the HSE06 barrier for electrons from the valence edge of 4H-SiC into amorphous SiO₂, at its (0001) face, is 0.72 eV (12%) under one laboratory's measurement."], "members": [{"member": "a dangling bond on C, backed by three Si, at H185, 1.0 Å into the 4H-SiC from interface 2, the C face, (000-1), of 4H-SiC under SiO₂", "note": "The stack was built round an H atom at this site, so a larger passivant may have less room than one that was there as the insulator grew.", "HSE06": 1.61, "HISS": 2.01, "TASK": 1.21, "r²SCAN": 1.24}, {"member": "a dangling bond on C, backed by three Si, at H187, 0.9 Å into the 4H-SiC from interface 2, the C face, (000-1), of 4H-SiC under SiO₂", "note": "The stack was built round an H atom at this site, so a larger passivant may have less room than one that was there as the insulator grew.", "HSE06": 2.11, "HISS": 2.53, "TASK": 1.73, "r²SCAN": 1.74}, {"member": "a dangling bond on Si, backed by three C, at H183, 0.8 Å into the 4H-SiC from interface 1, the Si face, (0001), of 4H-SiC under SiO₂", "note": "The stack was built round an H atom at this site, so a larger passivant may have less room than one that was there as the insulator grew. In HSE06 the passivant isn't only a cap, as it also bonds to other atoms: in charge +1, O264; in charge 0, Si178 and Si211; in charge −1, Si211. Such a charge's energies aren't those of one bond. With the passivant: In HSE06's charge 0 the defect's rebonding has left C181 short of a bond, about 4 Å away and 0.6 Å into the amorphous SiO₂ from interface 1, the Si face, (0001), of 4H-SiC under SiO₂. In charge 0 an unpaired electron is centred there. A carrier on such an atom counts as staying at the defect, but the place given and the model of the images don't follow it there. ", "HSE06": 1.32, "HISS": 1.81, "TASK": 0.9, "r²SCAN": 1.01}, {"member": "a dangling bond on Si, backed by three O, at H189, 4.6 Å into the amorphous SiO₂ from interface 1, the Si face, (0001), of 4H-SiC under SiO₂", "note": "The stack was built round an H atom at this site, so a larger passivant may have less room than one that was there as the insulator grew.", "HSE06": 1.88, "HISS": 2.28, "TASK": 1.32, "r²SCAN": 1.42}], "agreement": {"margin": 0.05, "HISS against HSE06": {"on_each_member's_sign": {"agree": 4, "disagree": 0}, "on_each_pair's_order": {"agree": 6, "disagree": 0}, "mean_difference": 0.427, "mean_absolute_difference_as_percent_of_the_mean_size": 24.7, "mean_absolute_difference_in_changes_between_members_as_percent_of_their_mean_size": 11.0}, "TASK against HSE06": {"on_each_member's_sign": {"agree": 4, "disagree": 0}, "on_each_pair's_order": {"agree": 6, "disagree": 0}, "mean_difference": -0.44, "mean_absolute_difference_as_percent_of_the_mean_size": 25.4, "mean_absolute_difference_in_changes_between_members_as_percent_of_their_mean_size": 21.2}, "r²SCAN against HSE06": {"on_each_member's_sign": {"agree": 4, "disagree": 0}, "on_each_pair's_order": {"agree": 6, "disagree": 0}, "mean_difference": -0.378, "mean_absolute_difference_as_percent_of_the_mean_size": 21.8, "mean_absolute_difference_in_changes_between_members_as_percent_of_their_mean_size": 17.0}}}]}